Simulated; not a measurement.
{"formula": "GaSb", "crystal": "GaSb", "space_group": "F-43m", "property": "how much a point defect lowers the lattice thermal conductivity", "of": {"defect": "P on Ga's site", "site": "4a (0, 0, 0)", "charge": 0, "unpaired_electrons": 0, "guest's_distance_from_that_site_in_r²SCAN_Å": 0.0, "masses_amu": {"P": 31.0, "Ga": 69.7}, "1e20_per_cm3_as_percent_of_the_atoms": 0.29}, "series": ["Defects on Ga's site in GaSb, at a charge of 0, as scatterers of heat", "P on Ga's site in GaSb, at each charge, as a scatterer of heat", "P on Ga's site in different crystals, at a charge of 0, as a scatterer of heat"], "method": {"programs": "VASP 6.6.1 for the forces, phono3py 4.13 for three-phonon scattering and the Boltzmann equation, FourPhonon 1.3 for four-phonon scattering, and our own scripts for the sum over the three lowest branches, isotope scattering (by Tamura's formula), relaxations, force constants and T-matrix", "steps": ["The defect's spin and starting structure were taken from a separate search of ours in VASP, among several structures. By that search's energies in r²SCAN+rVV10, set against HSE06's band edges, this is its stable charge for Fermi levels from 0.51 to 0.88 eV above the valence-band top, in a gap of 0.88 eV.", "It was relaxed in r²SCAN in supercells of 64 and 216 sites, and from r²SCAN's structure in HSE06 and in PBEsol in 64, each at that method's own lattice constants. Since one k-point can distort a defect in the small supercell, r²SCAN relaxed it there with 4 symmetric ones, and the force that one alone then leaves was taken out of the other two methods' relaxations. Its distances and stretching constants are given for the large supercell in r²SCAN, and for the small one in the other two.", "In each of those, force constants were calculated for the guest and its first neighbours, and for any far-moved or spin-bearing atoms and their neighbours, by moves of ±0.02 Å, with symmetry used for equivalent atoms. In r²SCAN's small supercell that was done for the nearest 17 atoms, out to about the second neighbours, and every method takes the outer ones' part from there. HSE06 and PBEsol take the change from the small supercell to the large one from r²SCAN. Further out, to about 12 Å, the change in the force constants comes from the defect's strain and the pure crystal's third-order constants.", "Each phonon's rate of scattering is the T-matrix's, which holds to all orders for one defect in an endless crystal (after Mingo and others, 2010). It's averaged over the defect's orientations, multiplied by the concentration, and added to the phonon's other rates. A rate that is given for a frequency is a weighted mean over the phonons within about 12% of it, each scaled to it as the fourth power (or within about 20% and as the square, for the pure crystal's). So near a sharp resonance it can be far from the rate at that very frequency. Mass and bonds interfere, so their separate parts don't add up to the whole. A resonance here is a frequency at which one scattering channel's phase shift rises through an odd multiple of π/2, where that channel scatters as strongly as it can. It may be sharp or very broad, and is counted only if the shift goes on by at least 0.1π before it falls back. The shifts are found with the crystal's spectrum smoothed over about 0.2% of its highest frequency, so a resonance that needs a sharper feature of that spectrum, such as a flat band's edge, isn't counted. In 200 tests on coarser grids of frequencies and wavevectors, 96% gave the same result within 3%. In the others the lowest resonance moved by up to 60%, or was found on only one grid.", "The pure crystal was relaxed in each method, at 0 K and with no thermal expansion. HSE06's was relaxed in r²SCAN with the hybrid's change in the forces and stress added, as found in a supercell of 64 atoms.", "Its harmonic force constants come from moving each atom by ±0.02 Å, in r²SCAN in a supercell of 216 atoms. HSE06's and PBEsol's are those, plus the method's own difference from r²SCAN in 64 atoms. Each supercell has one k-point, away from Γ, and a cutoff of 420 eV. The host's Ga has its d shell in the PAW core. The dipoles' long-range part has VASP's Born charges in PBEsol, and the electronic permittivity in r²SCAN from our DFT code. It's multiplied by 1.07 in HSE06 and 0.92 in PBEsol, as fitted to their distant force constants.", "Its third- and fourth-order constants were fitted to the forces in small, randomly shaken supercells, in r²SCAN and in PBEsol. HSE06 has no fit of its own. It takes r²SCAN's, with the third order multiplied by 1.07, the ratio of the two methods' cubic forces in one shaken supercell.", "The conductivity is the lattice's alone, with three-phonon, four-phonon and natural isotope scattering, and is a mean over directions unless one is named. Relaxation times were summed over a mesh of 29,791 wavevectors, except in the three lowest branches, which our own script summed over 6,000 distinct ones that crowd towards Γ. There the three- and four-phonon rates are interpolated, with the three-phonon ones near Γ calculated on meshes two and four times as fine. For longer waves than were calculated, both are taken to fall as the square of the frequency. What the full solution of the Boltzmann equation adds to the relaxation times' result was taken from a mesh of 9,261 wavevectors, and the tunnelling between branches was added."], "known_error": "This method missed our pass mark against measurements at 300 K. For 11 impurities that give few free carriers, r²SCAN's added thermal resistivity is typically off by a factor of 1.6, either way, where the mark was 1.5. The worst three are off by 2.5 to 3, and the conductivity itself typically by 22%. Of 21 pairs of their samples that differ clearly, 15 are in the right order. A twelfth impurity gave no result. The change in the force constants is cut off beyond the nearest atoms, in every method alike. Against r²SCAN's own forces for a frozen sound wave, on ten dopants, that put the bonds' part of the scattering off by about 10% in the middle of the acoustic band, and by a typical factor of 1.5 (2.7 at worst) at the lowest frequencies tested, either way. Against published calculations of 12 defects, r²SCAN's added resistivity is within 40% for nine. For three shallow dopants it's about two to four times smaller than theirs, which we haven't explained."}, "results": {"r²SCAN": {"mean_conductivity_at_300_K_W_per_m_K": {"pure": 36.0, "1e17 per cm³": 35.5, "1e18 per cm³": 32.2, "1e19 per cm³": 23.0, "1e20 per cm³": 12.3, "1e21 per cm³": 4.28}, "defects_per_cm3_that_lower_it_by": {"a tenth": 9.3e+17, "half": 2.9e+19}, "with_1e20_defects_per_cm3": {"fall_at_300_K_percent": 66, "added_thermal_resistivity_at_300_K_m_K_per_kW": 54, "conductivity_at_300_K_with_part_of_the_scattering_W_per_m_K": {"the change of mass alone": 33.3, "the change of the bonds alone": 12.3}, "other_conductivities_W_per_m_K": {"at 200 K": {"pure": 58.8, "with_defects": 16.3}, "at 400 K": {"pure": 25.2, "with_defects": 9.92}, "at 600 K": {"pure": 15.2, "with_defects": 7.15}, "with boundaries that limit free paths to 20 nm, at 300 K": {"pure": 4.6, "with_defects": 3.36}, "with boundaries that limit free paths to 100 nm, at 300 K": {"pure": 11.0, "with_defects": 5.98}, "with boundaries that limit free paths to 1000 nm, at 300 K": {"pure": 23.4, "with_defects": 8.8}}, "below_which_half_of_the_heat_is_carried_by_relaxation_times_at_300_K": {"frequency_THz": {"pure": 1.2}, "free_path_nm": {"pure": 530}}, "mean_scattering_rates_of_phonons_at_300_K_per_ns": {"0.5 THz": {"by_their_mass_alone": 0.0058, "in_the_pure_crystal": 1.8}, "1 THz": {"by_their_mass_alone": 0.12, "in_the_pure_crystal": 2.5}, "1.5 THz": {"by_their_mass_alone": 1.6, "in_the_pure_crystal": 15}, "2 THz": {"by_their_mass_alone": 7.7}}}, "lowest_resonance": "none up to 3.3 THz, below which over 90% of the pure crystal's heat is carried", "the_guest's_neighbours": [{"to": "4 Sb", "distance_Å": 2.71, "stretching_constant_eV_per_Å2": 3.0}], "Ga's_neighbours_in_the_pure_crystal": [{"to": "4 Sb", "distance_Å": 2.66, "stretching_constant_eV_per_Å2": 5.1}], "principal_stiffnesses_against_moving_that_atom_alone_eV_per_Å2": {"P": [6.3, 6.3, 6.3], "Ga in the pure crystal": [7.9, 7.9, 7.9]}}, "PBEsol": {"mean_conductivity_at_300_K_W_per_m_K": {"pure": 29.6, "1e17 per cm³": 29.3, "1e18 per cm³": 27.3, "1e19 per cm³": 20.5, "1e20 per cm³": 11.4, "1e21 per cm³": 4.42}, "defects_per_cm3_that_lower_it_by": {"a tenth": 1.4e+18, "half": 4.2e+19}, "with_1e20_defects_per_cm3": {"fall_at_300_K_percent": 61, "added_thermal_resistivity_at_300_K_m_K_per_kW": 54, "conductivity_at_300_K_with_part_of_the_scattering_W_per_m_K": {"the change of mass alone": 27.4, "the change of the bonds alone": 11.5}, "other_conductivities_W_per_m_K": {"at 200 K": {"pure": 49.8, "with_defects": 15.4}, "at 400 K": {"pure": 20.4, "with_defects": 9.04}, "at 600 K": {"pure": 11.8, "with_defects": 6.35}, "with boundaries that limit free paths to 20 nm, at 300 K": {"pure": 4.13, "with_defects": 3.13}, "with boundaries that limit free paths to 100 nm, at 300 K": {"pure": 9.46, "with_defects": 5.42}, "with boundaries that limit free paths to 1000 nm, at 300 K": {"pure": 19.6, "with_defects": 7.94}}, "below_which_half_of_the_heat_is_carried_by_relaxation_times_at_300_K": {"frequency_THz": {"pure": 1.2}, "free_path_nm": {"pure": 420}}, "mean_scattering_rates_of_phonons_at_300_K_per_ns": {"0.5 THz": {"by_their_mass_alone": 0.007, "in_the_pure_crystal": 1.9}, "1 THz": {"by_their_mass_alone": 0.17, "in_the_pure_crystal": 3.7}, "1.5 THz": {"by_their_mass_alone": 2.9, "in_the_pure_crystal": 24}, "2 THz": {"by_their_mass_alone": 6.8, "in_the_pure_crystal": 53}, "3 THz": {"by_their_mass_alone": 1.0, "in_the_pure_crystal": 98}}}, "lowest_resonance": "none up to 2.6 THz, below which over 90% of the pure crystal's heat is carried", "the_guest's_neighbours": [{"to": "4 Sb", "distance_Å": 2.67, "stretching_constant_eV_per_Å2": 3.4}], "Ga's_neighbours_in_the_pure_crystal": [{"to": "4 Sb", "distance_Å": 2.65, "stretching_constant_eV_per_Å2": 5.1}], "principal_stiffnesses_against_moving_that_atom_alone_eV_per_Å2": {"P": [6.5, 6.5, 6.5], "Ga in the pure crystal": [7.7, 7.7, 7.7]}}}, "structure": {"host": {"cell_in_Å": {"r²SCAN": {"a": 6.136}, "PBEsol": {"a": 6.127}}, "sites_in_r²SCAN": [["Ga", "4a", 0.0, 0.0, 0.0], ["Sb", "4c", 0.25, 0.25, 0.25]], "starting_structure": "a calculated one from the Materials Project"}, "the_guest's_place_in_r²SCAN_as_fractions_of_the_cell": [0.0, 0.0, 0.0], "nearby_atoms_in_r²SCAN_in_Å_from_the_guest_with_x_along_a_and_y_in_the_plane_of_a_and_b": [["P", 0.0, 0.0, 0.0], ["Sb", 1.56, 1.56, 1.57], ["Sb", -1.57, -1.57, 1.57], ["Sb", -1.57, 1.56, -1.56], ["Sb", 1.56, -1.57, -1.56], ["Ga", 3.08, 3.08, -0.01], ["Ga", -3.08, -3.08, -0.01], ["Ga", -3.08, -0.01, -3.08], ["Ga", 0.01, 3.08, -3.08], ["Ga", 3.08, -0.01, 3.08], ["Ga", 0.01, -3.08, 3.08], ["Ga", 3.08, -3.08, 0.01], ["Ga", -0.01, -3.08, -3.08], ["Ga", 3.08, 0.01, -3.08], ["Ga", -3.08, 3.08, 0.01], ["Ga", -3.08, 0.01, 3.08], ["Ga", -0.01, 3.08, 3.08]]}, "notes": {"on all the methods": ["These values are for this defect alone, spread at random, with no clusters or precipitates. The higher concentrations may be far more than the crystal can dissolve.", "Spin–orbit coupling is left out.", "In r²SCAN, the added resistivity at 1e20 per cm³ changes by 2.1% without the finest mesh of wavevectors, by relaxation times, and by 0.87% if the second neighbours' own force constants come from the strain alone.", "The pure crystal's band gap closes, or nearly so, at Γ in PBEsol. The supercells' k-points avoid Γ, and have a gap.", "The pure crystal's own force constants and scattering rates were calculated once beforehand, in 258 core-hours, which the runs below leave out."], "on r²SCAN": ["Left free, it lost some of the symmetry of r²SCAN's structure in the small supercell, but gained only 16 meV by that. The single k-point lacks that symmetry too and is the likely cause, so it was relaxed again with the symmetry held, and that is the structure used."], "on HSE06": ["Force constants that should be equal differ from their mean by up to 0.48 eV/Å², or 5.2% of a host atom's stiffness, so they are rough.", "Left free, it lost some of the symmetry of r²SCAN's structure in the small supercell, but gained only 1 meV by that. The single k-point lacks that symmetry too and is the likely cause, so it was relaxed again with the symmetry held, and that is the structure used."], "on PBEsol": ["Force constants that should be equal differ from their mean by up to 0.41 eV/Å², or 4.9% of a host atom's stiffness, so they are rough.", "Left free, it lost some of the symmetry of r²SCAN's structure in the small supercell, but gained under 1 meV by that. The single k-point lacks that symmetry too and is the likely cause, so it was relaxed again with the symmetry held, and that is the structure used."]}, "run_times": ["r²SCAN relaxation in VASP, 3 runs (64 to 216 atoms): 1,011 to 1,426 s each on 32 vCPUs (AMD EPYC, Intel Xeon).", "r²SCAN relaxation in VASP (64 atoms): 72 s on 16 vCPUs (AMD EPYC).", "r²SCAN force constants in VASP, 3 runs (64 atoms): 615 to 2,738 s each on 16 vCPUs (AMD EPYC).", "the change in the force constants, and the supercell's stability, 7 runs: 2 s each on 4 vCPUs (AMD EPYC, Intel Xeon).", "r²SCAN force constants in VASP, 2 runs (216 atoms): 1,126 to 1,580 s each on 32 vCPUs (AMD EPYC, Intel Xeon).", "the T-matrix, and the Boltzmann equation in phono3py, 3 runs: 297 to 311 s each on 16 vCPUs (AMD EPYC, Intel Xeon).", "the scattering's phase shifts, for any resonances, 3 runs: 93 to 152 s each on 16 vCPUs (AMD EPYC, Intel Xeon).", "HSE06 relaxation in VASP, 2 runs (64 atoms): 382 to 527 s each on 16 vCPUs (AMD EPYC).", "HSE06 force constants in VASP, 2 runs (64 atoms): 2,040 to 2,541 s each on 16 vCPUs (AMD EPYC).", "PBEsol relaxation in VASP, 2 runs (64 atoms): 74 to 171 s each on 16 vCPUs (AMD EPYC).", "PBEsol force constants in VASP, 2 runs (64 atoms): 277 to 354 s each on 16 vCPUs (Intel Xeon)."]}